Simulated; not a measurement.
{"formula": "GaAl3P4", "space_group": "P-43m", "property": "Bader charges", "method": {"name": "r²SCAN, with Bader's analysis of the density", "program": "our DFT code", "known_error": "In our tests on over 100 crystals, our DFT code's and VASP's mean charges of an element differed by 0.01 e in the median, and by about 0.3 e at most, in perchlorates, where our DFT code's match a calculation with all the electrons."}, "notes": ["A Bader charge is not an oxidation state: in a salt it's usually smaller, and in an alloy it also counts how the atoms share the space.", "Our own script averages the atoms' charges, and gives any maximum of the density on a bond between two like atoms of a non-metal or metalloid to those atoms.", "The remaining notes are on the crystal's structure and ground state.", "The gap in r²SCAN is typically 20 to 30% too narrow, by our tests."], "values": {"mean_charges_e": {"Ga": 0.92, "Al": 2.19, "P": -1.87}, "mean_basin_volumes_Å3": {"Ga": 14.8, "Al": 6.3, "P": 32.6}}, "structure": {"cell": {"a": 5.474}, "sites": [["Ga", "1a", 0, 0, 0], ["Al", "3c", 0, 0.5, 0.5], ["P", "4e", 0.2502, 0.2502, 0.2502]], "relaxed_in": "r²SCAN", "starting_structure": "an ordered model of a disordered alloy, made by putting other elements into a structure from the Materials Project or the Crystallography Open Database and relaxing it with the learned potential PET-OMat"}, "ground_state": {"method": "r²SCAN", "program": "our DFT code", "energy_above_hull_meV_per_atom": 3, "magnetic_order": "none"}, "run_times": {"this_property": ["Our DFT code, r²SCAN single point with Bader charges (8 atoms, 256 k-points): 8 s on 4 vCPUs (AMD EPYC)."]}}